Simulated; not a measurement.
{"formula": "VW7", "space_group": "P4/mmm", "property": "optical response and colour of a metal", "method": {"name": "r²SCAN", "program": "dft", "known_error": "In our tests on 21 metals, its reflectance near 633 nm missed the measured one by 4 percentage points in the median, but by 19 to 28 in copper, TiN and AuAl₂, and in an earlier test by 38 in VN."}, "notes": ["The spectrum is that of independent particles, without local fields or spin–orbit coupling. The free electrons' damping isn't calculated, but taken as 0.1 eV. The transitions between bands are smeared by 0.1 eV, and their lifetimes, which would smooth peaks and dips, are left out.", "A reflectance is a flat surface's at normal incidence, and the colour is that of its mirror reflection in daylight. They and ε are means over polarisations. The film is free-standing and has that mean ε, and the sunlight is AM1.5G. The sphere is far smaller than the wavelength, and a value for a range is a mean over photon energy.", "The lowest plasmon is taken as the first energy at which ε₁ rises through zero with an ε₂ under 2, or under 5 if that zero is sharp. The strongest peak of energy loss can lie far higher. Over 8 eV ε₁ often grazes zero, so the plasmon can be many eV wide, and another zero could have counted. Its energy hasn't been tested against measurement."], "structure": {"cell": {"a": 4.449, "c": 6.296}, "sites": [["V", "1a", 0, 0, 0], ["W", "1b", 0, 0, 0.5], ["W", "1c", 0.5, 0.5, 0], ["W", "1d", 0.5, 0.5, 0.5], ["W", "4i", 0, 0.5, 0.2473]], "relaxed_in": "r²SCAN", "starting_structure": "a calculated one from the Open Quantum Materials Database"}, "values": {"unscreened_plasma_energy_of_free_electrons_eV": 6.65, "least_unscreened_plasma_energy_over_polarisations_eV": 6.55, "polarisation_of_plasmon_and_onset": "none, as they are those of the mean ε", "lowest_plasmon_eV": 10.42, "interband_onset_eV": null, "reflectance_percent": {"450 nm": 52, "550 nm": 54, "633 nm": 58, "650 nm": 59}, "permittivity_at_633_nm": {"ε1": -0.98, "ε2": 25}, "interband_ε2": {"0.5 eV": 18, "0.75 eV": 23, "1 eV": 30, "1.25 eV": 32, "1.5 eV": 30, "2 eV": 24, "3 eV": 20, "5 eV": 24}, "plasmonic_quality_−ε1/ε2_at_633_nm": 0.04, "colour_CIELAB": {"L*": 79, "a*": 2, "b*": 3, "C*": 3}, "sunlight_absorbed_by_an_opaque_piece_percent": 38, "daylight_through_a_10_nm_film_percent": 19, "width_of_hyperbolic_range_eV": 0.0, "absorption_of_a_small_sphere_in_water_um2_per_um3": {"400 to 700 nm": 11, "700 to 1350 nm": 4.4}, "mean_interband_ε2_from_800_to_2500_nm": 27}, "ground_state": {"method": "r²SCAN", "program": "dft", "energy_above_hull_meV_per_atom": 0, "magnetic_order": "none"}, "notes_on_the_results": {"notes": ["The free electrons' plasma energy is 6.65 eV (6.7 across c and 6.5 along c). The mean ε₁ first rises through zero at 2.06 eV, but with an ε₂ of 24 that is too damped to count as a plasmon. The lowest zero that is sharp, or has little loss, is the plasmon at 10.42 eV.", "Up to 8 eV, the mean ε₂ of the transitions between bands has local peaks of 32 at 1.2 eV and 24 at 5.0 eV. It is already over 1 at 0.3 eV, the lowest energy that is looked at, so no onset is given. A clear window, in which it stays under 1 just above the plasmon, is looked for only where the plasmon lies under 5 eV.", "The absorption of a small sphere of it in water has no strong, clear peak between 0.5 and 5 eV. The sphere's plasmon needs ε₁ near −3.5 and a small ε₂."]}, "run_times": {"this_property": ["r²SCAN single point with independent-particle optics (8 atoms, 490 k-points, 79 empty bands): 20 min on 4 vCPUs (AMD EPYC)."]}}